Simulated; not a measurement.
{"formula": "Mg4Pt4Si3", "space_group": "C2/c", "property": "relaxed structure and formation energy", "method": {"name": "r²SCAN", "program": "our DFT code", "known_error": "On alloys and other crystals with few anions or none in our tests, it missed measured formation enthalpies by 0.05 eV per atom and volumes by 1.5% on average. Its competing phases and elements may have used any of our builds. Put on one zero, their energies agreed within 0.13 meV per atom in nine of ten, but about one magnetic run in fifty ended in another state."}, "notes": ["A learned potential took the relaxation's first steps, and DFT finished it. No distortion of lower symmetry was looked for, except any that an order of spins or orbitals brings, so the crystal may be unstable against one.", "The values with spin–orbit coupling rest on a further run, with no atom moved. All the others leave it out. In our tests on six compounds, our DFT code and VASP differed by 0.01 eV per atom on average in the coupling's effect on the formation energy.", "The hull is built from a list of measured and predicted phases of these elements, in the same method. Most of those were relaxed by a learned potential and then loosely by DFT, which in a few left the potential's cell as it was.", "In our tests the cohesive energies of 22 transition metals missed by 0.4 eV per atom on average, and a compound carries its elements' errors in proportion.", "The states at the Fermi level are averaged over about 0.1 eV.", "A label such as Mg1 counts that element's sites, in the structure's order.", "The formation energy is relative to hcp Mg, fcc Pt and diamond Si.", "Our list of phases has no other structure of this formula, so none was compared."], "structure": {"cell": {"a": 19.954, "b": 5.312, "c": 7.392, "beta": 109.28}, "sites": [["Mg", "8f", 0.0678, 0.1396, 0.1737], ["Mg", "8f", 0.1702, 0.3777, 0.908], ["Pt", "8f", 0.0615, 0.3443, 0.526], ["Pt", "8f", 0.2186, 0.1473, 0.3083], ["Si", "4e", 0, 0.6069, 0.25], ["Si", "8f", 0.1678, 0.1343, 0.558]], "relaxed_in": "r²SCAN", "before_relaxation": {"source": "a guess, made by putting other elements into another crystal's structure, and relaxing or resizing it with learned potentials", "space_group": "C2/c", "cell": {"a": 19.999, "b": 5.223, "c": 7.456, "beta": 109.32}, "sites": [["Mg", "8f", 0.0681, 0.1383, 0.1751], ["Mg", "8f", 0.1705, 0.3723, 0.903], ["Pt", "8f", 0.0612, 0.3527, 0.5219], ["Pt", "8f", 0.2197, 0.1432, 0.3123], ["Si", "4e", 0, 0.6257, 0.25], ["Si", "8f", 0.1674, 0.1328, 0.5559]]}}, "values": {"formation_energy_eV_per_atom": -0.844, "energy_above_hull_meV_per_atom": 0, "cohesive_energy_eV_per_atom": 4.8, "band_gap_eV": 0.0, "states_at_fermi_level_per_eV_per_atom": 0.18, "unenhanced_sommerfeld_coefficient_mJ_per_K2_per_mol_of_atoms": 0.43, "density_g_per_cm3": 8.64, "volume_Å3_per_atom": 16.81, "magnetic_order": "none", "formation_energy_with_spin_orbit_eV_per_atom": -0.826, "band_gap_with_spin_orbit_eV": 0.0, "states_at_fermi_level_with_spin_orbit_per_eV_per_atom": 0.17, "dimensions_of_bonding": 3, "is_polar": false, "nearest_neighbours_Å": {"Pt–Si": 2.33, "Mg–Pt": 2.74, "Mg–Si": 2.82}, "neighbours": {"Mg1": "5 Pt at 2.74 to 2.94 Å, 5 Si at 2.82 to 3.26 Å and 5 Mg at 3.26 to 3.52 Å", "Mg2": "5 Si at 2.83 to 3.44 Å, 7 Pt at 2.88 to 3.14 Å and 4 Mg at 3.31 to 3.52 Å", "Pt1": "3 Si (1 at 2.34, 1 at 2.38 and 1 at 2.44 Å), 6 Mg at 2.74 to 2.98 Å and 1 Pt at 2.88 Å", "Pt2": "3 Si (1 at 2.33, 1 at 2.38 and 1 at 2.44 Å), 6 Mg at 2.84 to 3.14 Å and 1 Pt at 2.91 Å", "Si1": "4 Pt (2 at 2.38 and 2 at 2.44 Å) and 8 Mg (2 at 2.97, 2 at 3.21 and 4 at 3.26 Å) [distorted icosahedron]", "Si2": "4 Pt at 2.33 to 2.44 Å and 5 Mg at 2.82 to 2.94 Å [1 more Mg at 3.44 Å]"}, "shortest_distances_of_other_pairs_Å": {"Si–Si": 3.85}, "lowest_mixture_of_other_formulas": [{"formula": "MgPtSi", "space_group": "Pnma", "share_of_atoms": 0.818, "formation_energy_eV_per_atom": -0.767, "structure_is_from": "Alexandria"}, {"formula": "MgPt", "space_group": "P4/mmm", "share_of_atoms": 0.182, "formation_energy_eV_per_atom": -0.912, "structure_is_by_analogy": true}], "energy_above_that_mixture_meV_per_atom": -50}, "notes_on_the_results": {"notes": ["The relaxed crystal is itself among the listed phases, one built by analogy with a form of Ca₄Pd₄Si₃.", "No lower state came from starting with parallel spins."]}, "run_times": {"relaxation_and_ground_state": ["The learned potential PET-MAD, first guess at the structure, which DFT may not use (22 atoms): 12 s on 4 vCPUs (AMD EPYC).", "Our DFT code, r²SCAN single point, 5 runs (22 atoms): from 5 s (96 k-points, light settings) to 37 s (96 k-points, spin-polarised, light settings) on 16 vCPUs, summing to 80 s.", "Our DFT code, r²SCAN relaxation, 2 runs (22 atoms): 21 s (135 k-points, 6 steps) and 28 s (240 k-points, 4 steps) on 16 vCPUs (AMD EPYC).", "Our DFT code, r²SCAN single point with band energies (22 atoms, 144 k-points, bands at 204 k-points): 39 s on 16 vCPUs (AMD EPYC).", "Our DFT code, r²SCAN single point with density of states (22 atoms, 48 k-points, 384-point k-mesh for the density of states): 18 s on 16 vCPUs (AMD EPYC).", "Our DFT code, r²SCAN+SOC single point with density of states (22 atoms, 48 k-points, 384-point k-mesh for the density of states): 56 s on 16 vCPUs (AMD EPYC).", "Together these used 65 vCPU-minutes."]}}